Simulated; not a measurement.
{"material": "amorphous Si₆₁Y₃₉ oxynitride with 27% N", "nominal_atomic_percent": {"N": 16.58, "O": 44.82, "Si": 23.55, "Y": 15.06}, "how_its_cells_were_made": "The learned potential PET-MAD-S 1.6 cooled 6 melts of about 101 atoms (starting temperature 3900 to 4400 K) at 85 to 97 K/ps, with its pressure corrected to DFT's, to 45% of their starting temperature, and then to 300 K in a few ps. VASP, in r²SCAN+rVV10 without spin, then relaxed each glass's atoms and volume at 0 K. Springs kept the hot anions from pairing. So fast a quench leaves more disorder than a real glass has, and the composition may really crystallise or unmix.", "cell": "Number 6 of 6. One cell's values scatter about the glass's.", "atoms_in_the_cell": {"N": 17, "O": 45, "Si": 24, "Y": 15}, "structure": {"method": "A learned potential's quench, last relaxed in r²SCAN+rVV10 by our DFT code.", "cubic_cell_side_angstrom": 11.007, "positions_angstrom": {"N": [[7.93, 5.08, 9.05], [9.18, 9.63, 5.88], [2.65, 1.39, 0.54], [4.42, 5.7, 2.03], [5.09, 5.54, 10.22], [8.52, 5.21, 6.22], [0.91, 2.54, 2.68], [4.48, 3.75, 3.63], [2.55, 8.13, 3.98], [1.58, 10.78, 2.75], [10.83, 0.66, 4.69], [4.43, 8.96, 5.85], [4.51, 6.22, 4.82], [9.33, 5.1, 1.0], [9.03, 5.41, 3.64], [10.6, 5.14, 8.04], [8.54, 10.22, 8.63]], "O": [[10.15, 9.08, 3.56], [0.86, 9.37, 5.58], [5.96, 3.19, 9.51], [5.77, 8.29, 8.21], [2.45, 7.17, 6.31], [10.04, 1.61, 8.65], [0.9, 7.55, 8.79], [6.09, 3.19, 5.62], [6.82, 7.62, 5.84], [0.31, 5.58, 10.48], [0.31, 10.22, 8.75], [6.72, 0.97, 2.51], [1.22, 2.88, 7.19], [10.79, 4.03, 5.11], [2.27, 5.35, 8.63], [8.89, 7.32, 7.74], [4.9, 3.16, 0.98], [2.76, 9.25, 9.1], [6.01, 9.36, 2.49], [3.43, 3.19, 6.13], [8.34, 1.05, 6.58], [7.57, 7.04, 2.26], [2.15, 5.19, 3.93], [4.76, 1.2, 4.91], [5.82, 7.69, 0.46], [8.7, 2.29, 0.29], [4.17, 0.19, 2.66], [6.89, 4.39, 2.09], [0.24, 6.94, 1.74], [3.28, 7.17, 0.02], [3.25, 9.86, 0.76], [7.89, 9.24, 0.73], [2.56, 0.64, 6.59], [5.53, 0.15, 0.34], [0.16, 2.36, 0.15], [6.66, 10.21, 6.58], [3.31, 2.04, 8.7], [0.17, 6.76, 5.2], [0.84, 9.02, 0.03], [2.06, 4.06, 0.73], [5.38, 5.31, 7.81], [9.55, 7.6, 10.79], [9.92, 0.01, 10.76], [10.08, 0.67, 2.09], [8.64, 2.85, 4.72]], "Si": [[3.71, 7.63, 5.15], [5.25, 4.18, 2.16], [0.76, 5.94, 8.95], [2.63, 2.09, 7.2], [6.85, 8.33, 1.55], [1.56, 2.58, 1.11], [2.82, 0.14, 1.68], [3.74, 5.33, 3.64], [8.25, 10.48, 6.97], [0.42, 0.98, 3.15], [10.31, 6.38, 0.51], [4.62, 2.79, 5.05], [9.96, 1.37, 0.64], [1.34, 7.86, 5.19], [9.15, 4.36, 4.93], [9.93, 0.05, 9.09], [1.17, 9.03, 9.45], [4.67, 6.49, 0.51], [8.18, 5.46, 2.21], [5.91, 8.75, 6.6], [5.64, 10.89, 1.99], [8.97, 5.69, 7.78], [6.23, 4.78, 9.14], [10.46, 10.02, 4.89]], "Y": [[8.97, 7.46, 5.28], [7.09, 1.35, 4.81], [3.58, 3.72, 10.18], [1.46, 4.91, 6.23], [9.73, 3.83, 9.95], [3.09, 10.59, 4.82], [10.02, 9.3, 1.36], [3.83, 7.13, 8.71], [10.29, 2.06, 6.34], [6.24, 5.38, 5.91], [2.17, 8.18, 1.66], [6.6, 2.07, 0.29], [0.26, 4.77, 2.92], [7.85, 8.23, 9.44], [3.65, 0.06, 9.93]]}}, "density": {"method": "The volume that VASP's r²SCAN+rVV10 gave after the learned potential's quench.", "known_error": "It was 4% from the measured density (root mean square) in 45 oxide glasses and dense films.", "g_per_cm3": 3.69}, "thermal_conductivity": {"method": "Calculated by the harmonic theory of Allen and Feldman, in r²SCAN+rVV10 without spin, by our plane-wave PAW DFT code. That relaxed the cell's atoms again at its volume, to 0.003 eV/Å, and found its force constants by perturbation theory, at 500 eV and Γ. They were interpolated to 4×4×4 wavevectors, with the long-ranged forces of the Born charges. A mode's diffusivity sums its couplings to the others by the heat flux, and we gave that sum's delta function a Gaussian's standard deviation of 1.4 meV, which is four spacings of the lower half of the modes. The modes have Bose–Einstein statistics, and the structure is frozen at every temperature. Anharmonicity, the long free paths of sound waves, any electrons' heat and a film's interfaces are left out.", "known_error": "It usually reads low, and it failed its check on films. For about 55 bulk oxide glasses at room temperature, it gave a median 0.8 of the measured value, and 0.65 to 1.1 for eight in ten. About a quarter of those were measured as diffusivities, which we multiplied by our own heat capacities. For 19 oxide and nitride films the median was 0.8 too, but that range was 0.5 to 1.6, and it predicted the changes between one laboratory's films no better than assuming none. In–Zn and In–Ga–Zn oxides read 0.45 to 0.75, and no oxide of Hf or Zr could be checked. Other temperatures are nearly unchecked, and the cold values can be much lower still, as Si₃N₄'s was at 100 K.", "at_300_k_w_per_m_k": 0.74, "along_x_y_and_z_at_300_k_w_per_m_k": [0.812, 0.693, 0.713], "by_temperature_w_per_m_k": {"100 K": 0.388, "150 K": 0.524, "200 K": 0.619, "250 K": 0.688, "300 K": 0.74, "400 K": 0.811, "500 K": 0.854, "600 K": 0.883}}, "dielectric_response": {"method": "Perturbation theory in r²SCAN+rVV10 by our DFT code, on a shifted 2×2×2 mesh, with the ions' part from the harmonic modes at Γ. One soft mode can dominate that part in a cell.", "known_error": "These weren't themselves checked against measurements. In 356 oxide cells both constants were a median 2% above those of a method in VASP, whose static constant erred by about 25% against measured oxides. That one was 1.6 to 1.8 times too high for five of nine films with much La or Zr, and only 0.4 to 0.6 of the four highest measured constants, those of Nb₂O₅, SrTa₂O₆, LaLuO₃ and a bismuth borate.", "electronic_dielectric_constant": 3.35, "static_dielectric_constant": 10.4, "mean_born_charges_e": {"N": -2.37, "O": -2.0, "Si": 3.11, "Y": 3.71}}, "run_times": ["r²SCAN+rVV10 relaxation, perturbation theory with a field and Allen–Feldman sums in our DFT code (101 atoms): 539 s on 16 vCPUs (AMD EPYC)."]}